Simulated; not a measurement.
{"formula": "Ca2Ga", "space_group": "Pnma", "property": "plasma frequency and Fermi velocity", "method": {"name": "r²SCAN", "program": "The DFT code and BoltzTraP2 26.3.1", "known_error": "In our tests on 28 metals, its plasma frequencies missed the measured ones by 13% in the median and were mostly too high, most of all in the magnets Fe and FeSn, at 1.7 and 2.6 times the measured."}, "notes": ["BoltzTraP2 interpolated the bands from 720 irreducible k-points. The sums over the Fermi surface are at 300 K, without spin–orbit coupling. The plasma frequency is Drude's, unscreened. All electrons are taken to have one mean free path λ, which isn't calculated. Correlations that make electrons heavier are left out."], "structure": {"cell": {"a": 7.174, "b": 5.118, "c": 9.506}, "sites": [["Ca", "4c", 0.0279, 0.25, 0.1878], ["Ca", "4c", 0.1623, 0.25, 0.5699], ["Ga", "4c", 0.2337, 0.25, 0.8894]], "relaxed_in": "r²SCAN", "starting_structure": "a calculated one from the Alexandria database"}, "values": {"plasma_frequency_eV": 1.8, "rms_fermi_velocity_1e5_m_per_s": 2.15, "resistivity_times_mean_free_path_1e-16_ohm_m2": 38.2, "lowest_plasma_frequency_eV": 1.39, "highest_plasma_frequency_eV": 2.1, "resistivity_times_mean_free_path_along_best_axis_1e-16_ohm_m2": 25.6, "resistivity_times_mean_free_path_along_worst_axis_1e-16_ohm_m2": 60.3}, "ground_state": {"method": "r²SCAN", "program": "dft", "energy_above_hull_meV_per_atom": 21, "magnetic_order": "none"}, "notes_on_the_results": {"notes": ["The plasma frequency is 2.10 eV along b, 1.84 along a and 1.39 along c, with a root mean square of 1.80. On their own k-mesh, these sums have 0.78 states per eV and atom at the Fermi level.", "The resistivity times λ is 25.6 × 10⁻¹⁶ Ω m² along b, 43.8 along a and 60.3 along c, with a harmonic mean of 38.2."]}, "run_times": {"this_property": ["r²SCAN single point with band energies, 7 runs (12 atoms, 120 k-points): from 9 s (bands at 48 k-points) to 48 s (bands at 720 k-points) on 16 vCPUs (AMD EPYC), summing to 2.6 min.", "BoltzTraP2, band interpolation and Boltzmann transport, 4 runs (12 atoms, 8 bands): from 2 s (48 irreducible k-points) to 4 s (720 irreducible k-points) on 4 vCPUs (AMD EPYC), summing to 11 s.", "Together these used 42 vCPU-minutes."]}}